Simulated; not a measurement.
{"formula": "TiOsP", "space_group": "P-62m", "property": "plasma frequency and Fermi velocity", "method": {"name": "r²SCAN", "program": "The DFT code and BoltzTraP2 26.3.1", "known_error": "In our tests on 28 metals, its plasma frequencies missed the measured ones by 13% in the median and were mostly too high, most of all in the magnets Fe and FeSn, at 1.7 and 2.6 times the measured."}, "notes": ["BoltzTraP2 interpolated the bands from 160 irreducible k-points. The sums over the Fermi surface are at 300 K, without spin–orbit coupling. The plasma frequency is Drude's, unscreened. All electrons are taken to have one mean free path λ, which isn't calculated. Correlations that make electrons heavier are left out.", "The remaining notes are on the crystal's structure and ground state.", "A real form can lie above another if it is made at high pressure or temperature. DFT can also misrank two forms, as r²SCAN puts rutile above anatase, and hcp Co above bcc."], "caution": "The crystal's structure or ground state is in some doubt; see the notes after the results.", "structure": {"cell": {"a": 6.231, "c": 3.702}, "sites": [["Ti", "3f", 0.417, 0, 0], ["Os", "3g", 0.7473, 0, 0.5], ["P", "1a", 0, 0, 0], ["P", "2d", "1/3", "2/3", 0.5]], "relaxed_in": "r²SCAN", "starting_structure": "a calculated one from the Materials Project"}, "values": {"plasma_frequency_eV": 2.77, "rms_fermi_velocity_1e5_m_per_s": 2.16, "resistivity_times_mean_free_path_1e-16_ohm_m2": 15.6, "lowest_plasma_frequency_eV": 1.85, "highest_plasma_frequency_eV": 4.01, "resistivity_times_mean_free_path_along_best_axis_1e-16_ohm_m2": 7.99, "resistivity_times_mean_free_path_along_worst_axis_1e-16_ohm_m2": 29.6}, "ground_state": {"method": "r²SCAN", "program": "dft", "energy_above_hull_meV_per_atom": 19, "magnetic_order": "none"}, "notes_on_the_results": {"notes": ["The plasma frequency is 1.85 eV in the ab plane and 4.01 along c, with a root mean square of 2.77. On their own k-mesh, these sums have 0.87 states per eV and atom at the Fermi level.", "The resistivity times λ is 29.6 × 10⁻¹⁶ Ω m² in the ab plane and 7.99 along c, with a harmonic mean of 15.6.", "The remaining notes are on the crystal's structure and ground state.", "The crystal lies 19 meV per atom above another structure of this formula, one built by analogy with a form of TiFeP, in space group Pnma."]}, "run_times": {"this_property": ["r²SCAN single point with band energies, 2 runs (9 atoms, 539 k-points): 19 s (bands at 70 k-points) and 31 s (bands at 160 k-points) on 4 vCPUs (AMD EPYC).", "r²SCAN single point with band energies (9 atoms, 539 k-points, bands at 320 k-points): 19 s on 16 vCPUs (AMD EPYC).", "BoltzTraP2, band interpolation and Boltzmann transport, 2 runs (9 atoms, 6 bands): 4 s (70 irreducible k-points) and 5 s (160 irreducible k-points) on 4 vCPUs (AMD EPYC).", "Together these used 9.0 vCPU-minutes."]}}